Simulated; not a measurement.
{"title": "H* + H* → H₂(g), at an atom of a step's edge and a top atom bonded to it (C–H and Si–H) on H-covered 4H-SiC(0001) with bilayer steps", "sort": "recombinative desorption", "process": "epitaxy on 4H-SiC from the vapour, or its doping, pretreatment or contamination", "equation": "H* + H* → H₂(g)", "surface": "H-covered 4H-SiC(0001) with bilayer steps: the face that ends in Si, with a strip of the top bilayer, four zigzag chains wide, that runs along ⟨11-20⟩ and repeats every eight. The slab is two atomic layers thinner between the strips. The site is at the edge that ends in atoms with one dangling bond each. At the other edge, a top atom of Si is bonded to the lower terrace, and one of C bears two H. The terraces are far narrower than an off-axis wafer's, and only one of the polytype's two sorts of bilayer is on top. Each dangling bond bears H. The site is an atom of a step's edge and a top atom bonded to it (C and Si), which each bear H. In the equation, * marks a group on the surface.", "series": [{"series": "recombinative desorption, as the site changes (reaction: H* + H* → H₂(g); crystal: 4H-SiC; face: (0001) with bilayer steps; cover of the other sites: H)", "what_changes": "the site", "here": "at an atom of a step's edge and a top atom bonded to it (C–H and Si–H)"}, {"series": "recombinative desorption, as the reaction changes (crystal: 4H-SiC; face: (0001) with bilayer steps; cover of the other sites: H; site: an atom of a step's edge and a top atom bonded to it)", "what_changes": "the reaction", "here": "H* + H* → H₂(g), at an atom of a step's edge and a top atom bonded to it (C–H and Si–H)"}, {"series": "recombinative desorption, as the face changes (reaction: H* + H* → H₂(g); crystal: 4H-SiC; cover of the other sites: H; site: an atom of a step's edge and a top atom bonded to it)", "what_changes": "the face", "here": "(0001) with bilayer steps, at an atom of a step's edge and a top atom bonded to it (C–H and Si–H)"}], "method": {"slab": "The slab has 6 atomic layers, and was built at the bulk's r²SCAN+rVV10 lattice constants. Its lowest two layers are held, as is the underside's ending of H. The top's reconstruction and cover were chosen, and weren't tested against others. For this record DFT relaxed all but the 96 held atoms of the slab's 224 (Si₈₀C₈₀H₆₄), in a periodic cell of 12.30 by 21.30 Å at 90° (2.62 nm²) that is 22.5 Å high.", "dft": "Plane-wave PAW DFT in our DFT code, with a cutoff of 510 eV (around which the plane waves fade out), the single k-point (0.25, 0.25), Gaussian smearing of 0.02 eV and a dipole correction. Each gas is one molecule in a box, at the same cutoff. Structures were converged on r²SCAN+rVV10's own forces, to 0.03 eV/Å unless a doubt says otherwise, by our optimiser, in which a learned potential only chooses the next point. Each energy is then a single point with a search for lower electronic states, magnetic ones included. The values in HSE06-D3(BJ), rev-vdW-DF2, RPBE and ωB97M-V are such single points on r²SCAN+rVV10's structures, and not those methods' own minima or saddles. RPBE has no dispersion term, so can put a state that dispersion binds, as it does a large adsorbed molecule, far too high.", "search": "Paths were searched with the potential PET-MAD (PET-MAD-S 1.6, learned from r²SCAN without spin), with D3(BJ) added. From 3 choices of reacting atoms it relaxed 95 poses with the bonds half made, tried to climb from 3 of them to saddles, and drove the bonds from 10 other starts, and found 12 paths, repeats included. One of the lowest paths was then tried in DFT. Each saddle has a negative curvature in DFT, and was followed down on both sides. A lower path, or another reaction altogether, may exist.", "zero_point_terms": "They are harmonic, from the vibrations of 10 atoms at and around the reacting bonds, with all the others held. Each is for r²SCAN+rVV10's own states, and needn't suit a method whose value is between others."}, "known_errors": ["This sort of step missed our check against measurements. Against 6 measured barriers to the desorption of H₂ from Si, Ge and diamond, and of HCl and HBr from Ge, with zero-point terms added and the lowest of our mechanisms for each, r²SCAN+rVV10 was off by 0.33 eV on average (15% of their mean size), and too high in 4. On the same structures the error was 0.34 eV (15%) in HSE06-D3(BJ), 0.43 eV (19%) in rev-vdW-DF2, 0.49 eV (21%) in RPBE. Of 8 differences over 0.3 eV between those cases, r²SCAN+rVV10 had the right sign in 8, and was off by 0.63 eV (39%) on average. Most of the references rest on desorption peaks with an assumed prefactor, and are uncertain by about 15%. The largest misses, on diamond, are each for one mechanism. ", "In 94 random steps of this kind, a second search with two to four times the tries found a path more than 0.1 eV lower, or one with no barrier, in 6, where barriers averaged 1.0 eV. Six slower ones hadn't ended, and neither search can find a mechanism that wasn't among its routes.", "On our structures, mostly of non-metals, VASP's single points repeated 133 of r²SCAN+rVV10's barriers to 0.008 eV on average (1% of their mean size), and 159 reaction energies to 0.012 eV (1%). A finer k-mesh moved such values by under 0.01 eV on average (under 1%), and by 0.17 eV at most.", "Energies are electronic ones, extrapolated to no smearing, with no zero-point, thermal or entropy terms and no spin–orbit coupling. They hold for this slab and coverage, and the slab's size wasn't varied for this case."], "reacting_bonds": {"site_and_mechanism": "the two groups join and leave", "bonds_to_form": ["H223–H224"], "bonds_to_break": ["C30–H223", "Si15–H224"], "pairs_that_the_search_drew_together": ["C30–H224"]}, "outcome": "One saddle was found on the path.", "values": [{"quantity": "barrier", "definition": "The energy of the saddle less that of the surface before the step.", "eV": {"r²SCAN+rVV10": 3.43, "HSE06-D3(BJ)": 3.46, "rev-vdW-DF2": 3.33, "RPBE": 3.31, "ωB97M-V": 3.65}, "agreement": "The slab's 4 methods with dispersion span 0.32 eV, or 9% of r²SCAN+rVV10's value.", "zero_point_term_to_add_eV": {"r²SCAN+rVV10": -0.15}}, {"quantity": "reverse barrier", "definition": "The energy of the saddle less that of the path's end.", "eV": {"r²SCAN+rVV10": 0.51, "HSE06-D3(BJ)": 0.5, "rev-vdW-DF2": 0.57, "RPBE": 0.62, "ωB97M-V": 0.68}, "agreement": "The slab's 4 methods with dispersion span 0.18 eV, or 35% of r²SCAN+rVV10's value.", "zero_point_term_to_add_eV": {"r²SCAN+rVV10": 0.03}}, {"quantity": "reaction energy", "definition": "The energy of the products apart less that of the surface before the step. It's negative where the step releases energy. The surface after is the lowest of 2 relaxed forms.", "eV": {"r²SCAN+rVV10": 3.03, "HSE06-D3(BJ)": 3.12, "rev-vdW-DF2": 2.84, "RPBE": 2.64, "ωB97M-V": 3.13}, "agreement": "The slab's 4 methods with dispersion agree on the sign, and span 0.29 eV, or 10% of r²SCAN+rVV10's value. RPBE, without dispersion, has the same sign as r²SCAN+rVV10.", "zero_point_term_to_add_eV": {"r²SCAN+rVV10": -0.26}}, {"quantity": "reaction energy before anything leaves", "definition": "The energy of the path's end less that of the surface before the step.", "eV": {"r²SCAN+rVV10": 2.92, "HSE06-D3(BJ)": 2.96, "rev-vdW-DF2": 2.75, "RPBE": 2.69, "ωB97M-V": 2.97}, "agreement": "The slab's 4 methods with dispersion agree on the sign, and span 0.22 eV, or 8% of r²SCAN+rVV10's value. RPBE, without dispersion, has the same sign as r²SCAN+rVV10.", "zero_point_term_to_add_eV": {"r²SCAN+rVV10": -0.18}}, {"quantity": "desorption energy of what leaves", "definition": "The energy of the products apart less that of the path's end. It includes the surface's relaxation afterwards, and no barrier to it was searched for.", "eV": {"r²SCAN+rVV10": 0.12, "HSE06-D3(BJ)": 0.16, "rev-vdW-DF2": 0.09, "RPBE": -0.06, "ωB97M-V": 0.16}, "agreement": "The slab's 4 methods with dispersion agree on the sign, and span 0.07 eV, or 58% of r²SCAN+rVV10's value. RPBE, without dispersion, has the opposite sign to r²SCAN+rVV10.", "zero_point_term_to_add_eV": {"r²SCAN+rVV10": -0.08}}], "rate_constants": {"about": "log₁₀ of rates in s⁻¹ over one saddle at one site, by harmonic transition-state theory. Each takes its method's energies, and r²SCAN+rVV10's quantum vibrations of the atoms that the zero-point terms cover, with those under 50 cm⁻¹ raised to that. The spread is that of the methods with dispersion. It isn't the whole error, since tunnelling, other paths, anharmonic motion and the other atoms' entropy are left out. None is given where a barrier is too low for the theory, or from a molecule that the method binds by under 3kT. They haven't been checked against measurements, and aren't rates of growth or etching.", "tables": [{"of": "From the surface before the step over the saddle.", "rates": [{"celsius": 1100, "log10_per_second": {"r²SCAN+rVV10": 1.3, "HSE06-D3(BJ)": 1.2, "rev-vdW-DF2": 1.7, "RPBE": 1.8, "ωB97M-V": 0.5}, "spread_in_decades": 1.2}, {"celsius": 1350, "log10_per_second": {"r²SCAN+rVV10": 3.2, "HSE06-D3(BJ)": 3.1, "rev-vdW-DF2": 3.6, "RPBE": 3.6, "ωB97M-V": 2.6}, "spread_in_decades": 1.0}, {"celsius": 1600, "log10_per_second": {"r²SCAN+rVV10": 4.6, "HSE06-D3(BJ)": 4.5, "rev-vdW-DF2": 4.9, "RPBE": 5.0, "ωB97M-V": 4.1}, "spread_in_decades": 0.8}]}]}, "states": {"about": "All of these are r²SCAN+rVV10's, unless a key names another method. An atom's number is its place in the cell, and a bonded neighbour is any atom within about 1.3 times the sum of the covalent radii, which at a saddle can be a mere contact. Energies count from the surface before the step, with any arriving gas far away. An imaginary wavenumber is from DFT's curvature along a direction that the optimiser's model gave, so its size is a lower limit. Stiff vibrations are the harmonic ones above 1300 cm⁻¹, of the atoms around the reacting bonds alone. Bader's charges are left out where their basins were doubtful, and on a slab with covalent bonds between like atoms, where their signs can mislead. Löwdin's are on another scale, and are too positive by the electrons that their orbitals miss, as their mean shows. A slab's gap and edges are those of the whole thin slab at its k-points, surface states and underside included, so they aren't the material's own. Those points omit Γ, so they can overstate even the slab's gap, and serve only to compare states. Where a molecule has no bound empty level, its LUMO is a state of its box. The dipole is the whole cell's, and is positive where its positive end is on top.", "in_order": [{"state": "the surface before the step", "is": "a minimum", "energy_eV": 0.0, "lengths_Å": {"H223–H224": 2.96, "C30–H223": 1.1, "Si15–H224": 1.49, "C30–H224": 2.76}, "stiff_vibrations_per_cm": [2171, 2179, 3014, 3015], "bonded_neighbours_Å": {"Si15": "H224 1.49, C31 1.87, C30 1.87, C27 1.89", "C30": "H223 1.10, Si15 1.87, Si14 1.87, Si46 1.88", "H223": "C30 1.10", "H224": "Si15 1.49"}, "loewdin_charges_e": {"Si15": 0.99, "C30": -0.95, "H223": 0.21, "H224": -0.1, "mean of all atoms": 0.04}, "gap_eV": {"r²SCAN+rVV10": 3.36, "HSE06-D3(BJ)": 3.98}, "band_edges_from_the_vacuum_eV": {"r²SCAN+rVV10": {"highest_filled": -5.94, "lowest_empty": -2.58}, "HSE06-D3(BJ)": {"highest_filled": -6.33, "lowest_empty": -2.34}}, "dipole_e_Å": -2.38}, {"state": "the path's start", "is": "a minimum", "energy_eV": 0.0, "lengths_Å": {"H223–H224": 2.97, "C30–H223": 1.1, "Si15–H224": 1.49, "C30–H224": 2.76}}, {"state": "the saddle", "is": "a saddle", "energy_eV": 3.43, "lengths_Å": {"H223–H224": 0.93, "C30–H223": 1.76, "Si15–H224": 1.75, "C30–H224": 2.51}, "angles_deg": {"C30–H223–H224": 136, "Si15–H224–H223": 71}, "imaginary_wavenumber_per_cm": 989, "stiff_vibrations_per_cm": [1647, 2118, 2150, 3029], "bonded_neighbours_Å": {"Si15": "H223 1.70, H224 1.75, C30 1.78, C31 1.84, C27 1.85", "C30": "Si15 1.78, Si14 1.83, Si46 1.83", "H223": "H224 0.93, Si15 1.70", "H224": "H223 0.93, Si15 1.75"}, "loewdin_charges_e": {"Si15": 1.16, "C30": -1.08, "H223": 0.21, "H224": -0.01, "mean of all atoms": 0.04}, "gap_eV": {"r²SCAN+rVV10": 2.82, "HSE06-D3(BJ)": 3.41}, "dipole_e_Å": -2.26}, {"state": "the path's end", "is": "a minimum", "energy_eV": 2.92, "lengths_Å": {"H223–H224": 0.75, "C30–H223": 3.04, "Si15–H224": 2.51, "C30–H224": 3.51}, "stiff_vibrations_per_cm": [2147, 3036, 4262], "bonded_neighbours_Å": {"Si15": "C30 1.74, C31 1.83, C27 1.84", "C30": "Si15 1.74, Si14 1.83, Si46 1.84", "H223": "H224 0.75", "H224": "H223 0.75"}, "loewdin_charges_e": {"Si15": 1.16, "C30": -1.06, "H223": 0.07, "H224": 0.06, "mean of all atoms": 0.04}, "gap_eV": {"r²SCAN+rVV10": 2.35, "HSE06-D3(BJ)": 2.98}, "dipole_e_Å": -2.24}, {"state": "the surface after the step", "is": "a minimum", "stiff_vibrations_per_cm": [2165, 3041], "bonded_neighbours_Å": {"Si15": "C30 1.73, C31 1.83, C27 1.84", "C30": "Si15 1.73, Si14 1.83, Si46 1.84"}, "loewdin_charges_e": {"Si15": 1.16, "C30": -1.04, "mean of all atoms": 0.04}, "gap_eV": {"r²SCAN+rVV10": 2.05, "HSE06-D3(BJ)": 2.69}, "band_edges_from_the_vacuum_eV": {"r²SCAN+rVV10": {"highest_filled": -5.47, "lowest_empty": -3.43}, "HSE06-D3(BJ)": {"highest_filled": -5.84, "lowest_empty": -3.14}}, "dipole_e_Å": -2.35}, {"state": "the leaving gas", "is": "a molecule of H₂", "lengths_Å": {"H223–H224": 0.74}, "stiff_vibrations_per_cm": [4429], "bonded_neighbours_Å": {"H223": "H224 0.74", "H224": "H223 0.74"}, "loewdin_charges_e": {"H223": 0.04, "H224": 0.04, "mean of all atoms": 0.04}, "homo_lumo_gap_eV": {"r²SCAN+rVV10": 10.91, "HSE06-D3(BJ)": 11.49}}]}, "structures": {"about": "Positions in Å of the reacting groups and the atoms that hold them, with the vacuum along +z. The slab is periodic in its plane, so two bonded atoms may be printed a cell apart. The minima and saddles are r²SCAN+rVV10's.", "the path's start": "Si14 3.07 8.77 12.75; Si15 6.15 8.77 12.75; C27 6.15 6.99 12.12; C30 4.61 9.64 12.12; C31 7.69 9.64 12.12; Si46 4.61 9.74 10.24; H223 4.61 10.65 12.54; H224 6.15 8.77 14.24", "the saddle": "Si14 3.11 8.80 12.73; Si15 6.10 8.78 12.52; C27 6.17 6.97 12.15; C30 4.61 9.64 12.10; C31 7.69 9.63 12.12; Si46 4.60 9.77 10.27; H223 5.36 9.76 13.69; H224 5.93 9.23 14.19", "the path's end": "Si14 3.11 8.80 12.73; Si15 6.09 8.81 12.43; C27 6.16 6.99 12.15; C30 4.60 9.65 12.12; C31 7.69 9.64 12.12; Si46 4.61 9.77 10.29; H223 5.85 8.99 14.81; H224 6.38 8.47 14.89"}, "run_times": ["relaxations with the learned potential PET-MAD and D3(BJ) (224 atoms): 55 s on 8 vCPUs (AMD EPYC).", "search for the step's paths with the learned potential PET-MAD and D3(BJ) (224 atoms): 2,922 s on 16 vCPUs (AMD EPYC).", "r²SCAN+rVV10 relaxation in our DFT code, with the learned potential PET-MAD choosing the steps, 3 runs (222 to 224 atoms): 97 to 138 s each on 16 vCPUs (AMD EPYC, Intel Xeon).", "r²SCAN+rVV10 single point in our DFT code, with a search for lower electronic states, 7 runs (222 to 224 atoms): 182 to 464 s each on 16 vCPUs (AMD EPYC).", "r²SCAN+rVV10 search for saddles and their ends in our DFT code, with the learned potential PET-MAD choosing the steps (224 atoms): 1,307 s on 16 vCPUs (AMD EPYC).", "r²SCAN+rVV10 relaxation of a molecule in our DFT code, with the learned potential PET-MAD choosing the steps (2 atoms): 41 s on 8 vCPUs (Intel Xeon).", "r²SCAN+rVV10 single point of a molecule in our DFT code, with a search for lower electronic states (2 atoms): 18 s on 8 vCPUs (Intel Xeon).", "rev-vdW-DF2 single point of a molecule in our DFT code, with a search for lower electronic states (2 atoms): 20 s on 8 vCPUs (AMD EPYC).", "RPBE single point of a molecule in our DFT code, with a search for lower electronic states (2 atoms): 9 s on 8 vCPUs (AMD EPYC).", "HSE06-D3(BJ) single point of a molecule in our DFT code, with a search for lower electronic states (2 atoms): 18 s on 8 vCPUs (AMD EPYC).", "ωB97M-V single point of a molecule in our DFT code, with a search for lower electronic states (2 atoms): 59 s on 8 vCPUs (AMD EPYC).", "rev-vdW-DF2 single point in our DFT code, with a search for lower electronic states (224 atoms): 125 s on 16 vCPUs (AMD EPYC).", "RPBE single point in our DFT code, with a search for lower electronic states (224 atoms): 101 s on 16 vCPUs (Intel Xeon).", "HSE06-D3(BJ) single point in our DFT code, with a search for lower electronic states (224 atoms): 28 s on one H200.", "ωB97M-V single point in our DFT code, with a search for lower electronic states (224 atoms): 73 s on one H200.", "rev-vdW-DF2 single points on 3 structures in our DFT code, with a search for lower electronic states (224 atoms): 321 s on 16 vCPUs (AMD EPYC).", "RPBE single points on 3 structures in our DFT code, with a search for lower electronic states (224 atoms): 335 s on 16 vCPUs (AMD EPYC).", "HSE06-D3(BJ) single points on 3 structures in our DFT code, with a search for lower electronic states (224 atoms): 69 s on one H200.", "ωB97M-V single points on 3 structures in our DFT code, with a search for lower electronic states (224 atoms): 252 s on one H200.", "r²SCAN+rVV10 force constants by finite differences in our DFT code, 4 runs (222 to 224 atoms): 835 to 1,505 s each on 16 vCPUs (AMD EPYC, Intel Xeon).", "r²SCAN+rVV10 force constants by finite differences in our DFT code (2 atoms): 44 s on 8 vCPUs (AMD EPYC)."]}